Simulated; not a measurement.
{"formula": "SrRhF6", "space_group": "Fm-3m", "property": "band gap and magnetic moments under pressure", "method": {"name": "r²SCAN, from cells of slightly less and more volume with the shape and atoms relaxed, at 0 K", "program": "dft", "known_error": "In our tests of r²SCAN on nine mostly stiff crystals without moments, the gap's dE/d ln V was on average 1.0 eV from the measured one and its dE/dP 7 meV per GPa, though a soft crystal's error per GPa can be many times that, and those tests say nothing of a magnet's slopes."}, "notes": ["The remaining notes are on the crystal's structure and ground state.", "r²SCAN can choose the wrong magnetic order, or give one to a crystal that really has none."], "caution": "Some of these results are doubtful; see the notes after them.", "structure": {"cell": {"a": 8.626}, "sites": [["Sr", "4a", 0, 0, 0], ["Rh", "4b", 0.5, 0.5, 0.5], ["F", "24e", 0.2784, 0, 0]], "relaxed_in": "r²SCAN", "starting_structure": "a calculated one from the Alexandria database"}, "values": {"gap_slope_with_pressure_meV_per_GPa": -7.9, "gap_slope_with_log_volume_eV": 0.41, "least_direct_gap_slope_with_log_volume_eV": 0.41, "log_moment_slope_with_log_volume": 0.06, "hydrostatic_bulk_modulus_GPa": 51.6}, "ground_state": {"method": "r²SCAN", "program": "dft", "energy_above_hull_meV_per_atom": 53, "band_gap_eV": 0.5, "magnetic_order": "antiferromagnetic"}, "notes_on_the_results": {"notes": ["With 2% less and more volume (steps of 0.02 in ln V), and the shape and atoms relaxed, in the same magnetic order, the pressure changes by +1.09 and −0.97 GPa, which is a bulk modulus of 51.6 GPa.", "The r²SCAN gap changes by −8 meV when squeezed and by +8 meV when stretched, so dE/d ln V is 0.41 eV and dE/dP is −7.9 meV per GPa.", "The gap stays direct, so the least direct gap has nearly the same slope.", "The integral of the spin density's size, which is 0.14 μB per atom, changes by −0.13% when squeezed and by +0.13% when stretched, so d ln m/d ln V is 0.06.", "Its elastic constants didn't settle whether the structure is mechanically stable, and these results are for it with its symmetry kept.", "A slope of under 1 eV in the volume is within the method's error, so even its sign is unsure.", "The remaining notes are on the crystal's structure and ground state.", "The crystal lies 53 meV per atom above another structure of this formula, one built by analogy with a form of BaIrF₆, in space group R-3.", "Another structure of this formula, one from the Materials Project in space group R-3m, lies 47 meV per atom below the crystal.", "A distortion to a lower symmetry shifts atoms by up to 0.04 Å, which is averaged out in the structure that is given.", "Without a U, the gap in r²SCAN of a compound with moments on an open d shell can be several times too narrow.", "The ground state leaves out spin–orbit coupling, which is strong on Rh, and can change or remove the moments, and with them the order and any gap."]}, "run_times": {"this_property": ["r²SCAN relaxation in a fixed cell, 6 runs (16 atoms, 108 k-points, spin-polarised): from 12 s (1 step) to 20 s (5 steps) on 16 vCPUs (AMD EPYC), summing to 97 s.", "r²SCAN single point with band energies, 3 runs (16 atoms, 108 k-points, spin-polarised): from 13 s (bands at 40 k-points) to 16 s (bands at 41 k-points) on 16 vCPUs (AMD EPYC), summing to 42 s.", "Together these used 37 vCPU-minutes."]}}